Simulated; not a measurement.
{"formula": "Ag2PdO2", "space_group": "Immm", "property": "the band gap in LAK, TASK, mTASK or HLE17, semilocal stand-ins for a hybrid", "method": {"name": "a meta-GGA made for gaps, starting from the crystal as relaxed in r²SCAN", "program": "VASP 6.6.1", "settings": {"functional": "TASK"}, "run_in": "TASK", "in_general": "Each meta-GGA is self-consistent on the ground state's structure and magnetic order, without spin–orbit coupling. In our tests against measured gaps, mean errors for s–p semiconductors and wide-gap insulators were: TASK +0.1 and −0.5 eV, mTASK +0.4 and +0.5, LAK −0.2 and −2.4, HLE17 −0.3 and −1.7, and r²SCAN −0.6 and −2.5. All were low for oxides with empty d shells, and TASK averaged −0.7 in oxides and fluorides. VASP gives the levels, and our own scripts find the band edges. Any check in GPAW calls Libxc through a wrapper of our own for LAK and HLE17, and makes some of its PAW files afresh."}, "structure": {"cell": {"a": 3.01, "b": 4.554, "c": 9.938}, "sites": [["Ag", "4i", 0, 0, 0.3576], ["Pd", "2a", 0, 0, 0], ["O", "4j", 0.5, 0, 0.1392]], "relaxed_in": "r²SCAN", "starting_structure": "a measured one from the Crystallography Open Database"}, "values": {"band_gap_in_TASK_in_eV": 0.58, "excess_of_the_least_direct_gap_over_the_band_gap_in_TASK_in_eV": 0.89}, "notes_on_the_results": {"notes": ["Band gap in TASK, by VASP, on the structure that r²SCAN gave: 0.58 eV, indirect, from the zone-boundary point k = (0.5, 0.5, 0.5) to a point near k = (0.25, 0, 1). The least direct gap is 1.47 eV, at Γ. Here k is in the reciprocal axes of the conventional cell.", "Band gap in r²SCAN itself, by our DFT code in the ground state: 0.26 eV, indirect, from the zone-boundary point k = (0.5, 0.5, 0.5) to Γ."]}, "run_times": {"this_calculation": ["VASP, TASK ground state and band-edge search (5 atoms, 320 k-points): 1.8 min on 16 vCPUs (Intel Xeon)."]}}